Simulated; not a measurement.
{"film": "amorphous In–Zn oxide (In:Zn = 1:3)", "defect": "one added F", "series": "Added F atoms in amorphous In–Zn oxide (In:Zn = 1:3), from site to site", "method": "Plane-wave PAW DFT in our DFT code, at the one k-point (¼, ¼, ¼) and at the film's own fixed lattice. r²SCAN found the structures, with the middle of a smooth cutoff at 330 eV in the searches and then at 540 eV. HSE06, DD-PBE0 and HISS are single points at those structures, at 510 eV. DD-PBE0 has 1/ε∞ = 0.252 of exact exchange, by the film's calculated ε∞, and HISS is a double range-separated hybrid. An even number of electrons was relaxed without spin, and then tested for a lower magnetic state in r²SCAN, but not in the hybrids. \"HSE06, relaxed\" is no single point, but has each structure converged again in HSE06. At each charge DFT relaxed starting structures about the site. Where a first round of those gave a form of the wanted sort, with an even number of electrons, a learned potential proposed more. The lowest form of that sort was taken, which needn't be the lowest in the cell. Where hops were searched, it then settled, step by step, into any lower minimum that it reaches with its charge kept, either over less than 0.2 eV or, if that minimum is no hop away, by a way no higher than its lowest hop. The film wasn't annealed about it. Only the ion F⁻ was searched, between the film's atoms or in the place of an O that it pushes out. The first starts lay within about 3.5 Å of the chosen O, and were followed wherever they relaxed to. A formation energy has the Fermi level at the same method's conduction edge, counts F from ½F₂ at rest, and has Kumagai and Oba's correction for a charge's images. The edges are from a 2×2×2 mesh through Γ. Electrons that spread over more than a quarter of the atoms are the band's, and give no value. Atoms' charges and spins, lengths and harmonic wavenumbers are r²SCAN's, the last with all but the defect's own atoms held. A free energy adds the ideal gases, those atoms' modes and an O₂'s spin states, less the chosen O's three modes for each O of the film that those atoms include or replace, and no other change in the film's vibrations or edges. To see whether the glass itself had relaxed, each of r²SCAN's forms was undone and relaxed, which can miss a gain. A form one hop away wasn't, and may include one. It's the end of a hop that was recorded, and others may end lower. In, Ga and Zn count as bonded to O, F or N within 2.65, 2.35 and 2.5 Å, and to Cl within 0.35 more. Two anions are bonded within 2.1 Å, or 2.3 with Cl. A metal's count of O leaves out an added O₂. Its bond to O is broken or made if it passes that length by 0.15 Å on both sides. Coordinates are in Å from the middle of the defect's anions, or from the O that has most of a lone hole, as are a form's distances to the chosen site and to other forms. The film's change leaves out any atom that is added or taken out, with its bonds.", "film's_making": "The film is modelled by 7 cubic, periodic and stoichiometric cells of 153 atoms, with no surface and no hydrogen of their own. A learned potential cooled each from a melt, at 30 K/ps from 1,900 to 700 K, at no pressure. Most compositions were cooled more slowly, but those like this one then tend to crystallise. 3 more of this film's cells were dropped for beginning to crystallise. r²SCAN relaxed the cells to zero pressure, though a cube keeps a shear stress of about 1 GPa, and aged them: it put a vacancy (neutral, and +2) or a proton at each O, or a hydride beside each metal atom, relaxed, undid that and relaxed again, and kept any form that was over 0.04 eV lower with no O–O or metal–metal bond. A wider search can still find lower ones. A sputtered or ALD film isn't made so, and its structure may differ.", "known_errors": "At 30 sites of ten such defects in three compositions, r²SCAN's search was repeated with up to twice the starts and other random shakes. Of their 55 forms, 51 kept their energy within 0.05 eV. The other four differed by 0.3 to 0.5 eV (20 to 35% of r²SCAN's mean gap), two each way, so a search can miss a lower form. In cells four times as large, relaxed again in r²SCAN at the lower cutoff and with no new search, 55 formation energies moved by 0.13 eV, and 39 levels by 0.12 (root mean squares; both about 9% of that gap). Those of charged added O, of two holes and of two trapped electrons moved by up to 0.5. At the same structures, 16 r²SCAN levels differed in VASP by 0.04 eV, and 47 formation energies by 0.08 (root mean squares; 3 and 6% of that gap).", "lab_check": "No energy or level of this defect in an amorphous film was compared with a measurement, so those and their trends with composition are unchecked. In crystals, the enthalpies of making ZnF₂ and GaF₃ from their metals' oxides and F₂, with O₂ given off, were compared with measured ones, at 298 K and with r²SCAN's harmonic modes. HSE06's were 2.5% off (0.05 eV for each F; a root mean square), within our bar of 0.2 eV, r²SCAN's and DD-PBE0's 3%, and HISS's 6%. HSE06's gap of amorphous InGaZnO₄ is 21% under measured ones, and DD-PBE0's and HISS's are 8 to 9% over.", "cell": {"atoms": "In18 Zn54 O81", "side_Å": 12.4, "film's_density_g/cm³": 6.03}, "site": "cell 5, site 138, an O that was chosen at random, apart from its cell's others", "cell's_gap_eV": {"r²SCAN": 1.01, "HSE06": 2.14, "DD-PBE0": 2.84, "HISS": 3.02, "HSE06, relaxed": 2.17}, "calculated_static_permittivity_in_the_correction": 13.3, "charges": [{"charge": "−1", "starting_structures": "45", "it_is": "a fluoride ion", "its_anions": [{"atom": "F", "its_metals_(and_how_many_O_each_has)": "Zn at 2.02 Å (3 O), In at 2.19 Å (5 O)", "Bader_charge_e": -0.81}], "from_the_chosen_site_Å": 5.37, "film's_change": {"furthest_move": "Zn by 0.62 Å", "move_over_0.5_Å": "1 Zn", "bonds_broken": "1 Zn–O"}, "atoms_within_3.5_Å_xyz": "F 0.00 0.00 0.00; Zn 0.23 1.19 1.62; In -1.95 -0.88 -0.48; Zn 2.33 0.69 -0.72; Zn 0.82 -1.40 -2.11; O -0.87 -2.48 0.58; O -0.52 2.59 0.53; O 2.28 -1.24 -0.91; O 2.15 1.38 1.15; O -1.10 -1.16 -2.35; O -2.38 1.23 -1.35; O -2.78 0.03 1.20; Zn -0.78 -1.72 2.43; Zn -2.36 1.96 0.50; O -0.61 0.17 3.10; O 1.57 2.05 -2.00; Zn 0.03 3.11 -1.41; Zn -1.47 0.66 -3.06", "its_own_atoms'_wavenumbers_cm⁻¹": [378, 262, 177], "formation_energy_eV": {"r²SCAN": -2.86, "HSE06": -2.82, "DD-PBE0": -3.14, "HISS": -3.48, "HSE06, relaxed": -2.84}, "of_which_the_images'_correction_in_r²SCAN_eV": 0.12, "to_add_for_a_free_energy_eV": {"against": "1 bar of F₂", "100 °C": 0.32, "250 °C": 0.44}}], "note_on_the_runs": "A run of rough relaxations has up to four, with the time of all and the steps of the longest.", "run_times": ["rough r²SCAN relaxations of a search, in our DFT code, 13 runs (153 to 154 atoms): 57 to 1,644 s each on 4 vCPUs (AMD EPYC, Intel Xeon).", "relaxations with a learned potential, and not DFT (154 atoms): 7 s on one shared H100.", "r²SCAN relaxation and single point, in our DFT code, 2 runs (153 to 154 atoms): 179 to 266 s each on 8 vCPUs (AMD EPYC).", "single points in HSE06, DD-PBE0, HISS, with the search for lower states, in our DFT code (154 atoms): 86 s on one H100.", "HSE06 relaxation and single point, in our DFT code (154 atoms): 28 s on one H100.", "r²SCAN force constants by finite differences, in our DFT code, 2 runs (153 to 154 atoms): 211 to 235 s each on 8 vCPUs (AMD EPYC).", "the molecule F₂ in each method, with its modes, in our DFT code (2 atoms): 129 s on 8 vCPUs (AMD EPYC).", "rough r²SCAN relaxations of a search, in our DFT code (153 atoms): 53 s on 8 vCPUs (AMD EPYC).", "single points in HSE06, DD-PBE0, HISS, with the search for lower states, in our DFT code (153 atoms): 40 s on one H200.", "HSE06 relaxation and single point, in our DFT code (153 atoms): 17 s on one H200.", "single points in r²SCAN, HSE06, DD-PBE0, HISS, with the search for lower states, in our DFT code (153 atoms): 93 s on one H200.", "single points in HSE06, with the search for lower states, in our DFT code (153 atoms): 32 s on one H200."]}